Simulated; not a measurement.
{"material": "amorphous Tm₀.₅Zn₀.₅O₀.₉₁N₀.₂₃ on 4H-SiC", "family": "amorphous insulators on GaN and silicon carbide", "design": {"channel": "4H-SiC", "host": "Tm", "guest": "Zn", "share": 0.5, "nitrogen": 0.2}, "what": "one periodic stack of amorphous Tm₀.₅Zn₀.₅O₀.₉₁N₀.₂₃ and 4H-SiC(0001), with two interfaces", "formula": "Tm26Zn26C120H24N14O56Si120", "method": "Quenched from the melt with the learned potential PET-MAD, and partly relaxed in r²SCAN (our DFT code) with the channel's inner planes held. The barriers use this stack's line-up, HSE06 edges for the channel, and dielectric-dependent PBE0 edges for the vibrating glass. The channel is two mirrored halves, whose backs are capped with hydrogen and face each other across a gap.", "check_against_measurements": {"summary": "Barriers for holes were compared with 18 photoemission values from three groups, mostly of simple oxides on GaN. A change of insulator within one group's values was 0.63 eV off, against 1.03 eV for predicting no change, but among the metal oxides alone it was hardly better than predicting no change. Barriers for electrons failed the same check (1.6 eV off, no better than no change), and oxynitrides, the interface's own dipole and the other properties are unchecked.", "properties": {"barrier for holes": {"bar": "missed, with an error in a change of 0.63 eV, where 0.5 was allowed and predicting no change gives 1.03", "least_change_taken_as_resolved": "0.65 eV"}}, "failed": {"barrier for electrons": "an error in a change of 1.63 eV, against a bar of 0.50 and 1.60 for predicting no change"}}, "known_limit": "Against 12 measured cases on GaN and SiC, ten of this method's conduction edges were within about 0.8 eV, as often high as low. MgO's was about 3 eV too low, and that of an oxide of Al and Ti 1.5 eV too high. So a change in the barrier for electrons between insulators was no better than predicting none. Where our DFT code holds a lanthanide's 4f shell in the core, it uses pslibrary's PAW files with an added f projector. That projector was set by agreement with VASP, so a repeat in VASP isn't wholly independent.", "caveats": ["The learned potential treated Tm as Lu. DFT has Tm with its 4f shell in the core, so the edges leave out any 4f levels.", "By our own rule, a cell is partly crystallised if its cations' strongest Bragg peak is over half a perfect crystal's. Glassy ones have 0.15 to 0.4 of it, and some lie between.", "The hybrid's gaps of these glasses can miss those of real films by about 2 eV either way. Silica's is 9.9 eV against a measured 8.9 (Afanas'ev and Stesmans, 2000), and MgO's barriers on GaN are 2.3 eV for holes and 0.1 for electrons, against a measured 1.2 and 2.8 (Supardan and colleagues, 2019)."], "quench_ps": 14.7, "partly_crystallised": false, "strongest_bragg_peak_of_the_cations": 0.258, "barriers_ev": {"electrons": -0.97, "holes": 1.149}, "r2scan_gap_at_one_k_point_ev": 0.084, "largest_force_left_ev_angstrom": 0.143, "structure_from_learned_potential": {"lattice_angstrom": [[9.228, 5.328, 0.0], [-9.228, 5.328, 0.0], [0.0, 0.0, 46.008]], "sites_fractional": [["Si", 0.9963, 0.5014, 0.5944], ["Si", 0.1624, 0.8288, 0.5947], ["Si", 0.0058, 0.0011, 0.5955], ["Si", 0.1652, 0.331, 0.594], ["Si", 0.3256, 0.6608, 0.5954], ["Si", 0.3333, 0.1648, 0.5992], ["Si", 0.491, 0.495, 0.5969], ["Si", 0.6702, 0.8365, 0.5958], ["Si", 0.5, 0.9973, 0.5966], ["Si", 0.6645, 0.3356, 0.5997], ["Si", 0.8302, 0.6679, 0.5981], ["Si", 0.8345, 0.1679, 0.5965], ["C", 0.1643, 0.665, 0.5807], ["C", 0.3329, 0.9983, 0.583], ["C", 0.1699, 0.1668, 0.5817], ["C", 0.3302, 0.4986, 0.5812], ["C", 0.4981, 0.8301, 0.5827], ["C", 0.4976, 0.3316, 0.5834], ["C", 0.6618, 0.6648, 0.5832], ["C", 0.8362, 0.0022, 0.5821], ["C", 0.6661, 0.167, 0.5836], ["C", 0.8292, 0.5002, 0.5825], ["C", 0.9977, 0.8315, 0.5817], ["C", 0.9982, 0.3334, 0.5817], ["Si", 0.1663, 0.6665, 0.5404], ["Si", 0.3335, 0.0004, 0.5417], ["Si", 0.168, 0.1666, 0.5411], ["Si", 0.3333, 0.4999, 0.5407], ["Si", 0.4996, 0.8327, 0.5414], ["Si", 0.4996, 0.3329, 0.5422], ["Si", 0.6657, 0.6658, 0.5418], ["Si", 0.8339, 0.0006, 0.5412], ["Si", 0.6665, 0.1672, 0.542], ["Si", 0.8317, 0.4999, 0.5417], ["Si", 0.9992, 0.8326, 0.5411], ["Si", 0.9991, 0.3329, 0.5409], ["C", 0.1667, 0.5, 0.5274], ["C", 0.3333, 0.8333, 0.5274], ["C", 0.1667, 1.0, 0.5274], ["C", 0.3333, 0.3333, 0.5274], ["C", 0.5, 0.6667, 0.5274], ["C", 0.5, 0.1667, 0.5274], ["C", 0.6667, 0.5, 0.5274], ["C", 0.8333, 0.8333, 0.5274], ["C", 0.6667, 1.0, 0.5274], ["C", 0.8333, 0.3333, 0.5274], ["C", 0.0, 0.6667, 0.5274], ["C", 0.0, 0.1667, 0.5274], ["Si", 0.1667, 0.5, 0.4862], ["Si", 0.3333, 0.8333, 0.4862], ["Si", 0.1667, 1.0, 0.4862], ["Si", 0.3333, 0.3333, 0.4862], ["Si", 0.5, 0.6667, 0.4862], ["Si", 0.5, 0.1667, 0.4862], ["Si", 0.6667, 0.5, 0.4862], ["Si", 0.8333, 0.8333, 0.4862], ["Si", 0.6667, 1.0, 0.4862], ["Si", 0.8333, 0.3333, 0.4862], ["Si", 0.0, 0.6667, 0.4862], ["Si", 0.0, 0.1667, 0.4862], ["C", 0.1667, 0.6667, 0.4725], ["C", 0.3333, 0.0, 0.4725], ["C", 0.1667, 0.1667, 0.4725], ["C", 0.3333, 0.5, 0.4725], ["C", 0.5, 0.8333, 0.4725], ["C", 0.5, 0.3333, 0.4725], ["C", 0.6667, 0.6667, 0.4725], ["C", 0.8333, 0.0, 0.4725], ["C", 0.6667, 0.1667, 0.4725], ["C", 0.8333, 0.5, 0.4725], ["C", 0.0, 0.8333, 0.4725], ["C", 0.0, 0.3333, 0.4725], ["Si", 0.1667, 0.6667, 0.4315], ["Si", 0.3333, 0.0, 0.4315], ["Si", 0.1667, 0.1667, 0.4315], ["Si", 0.3333, 0.5, 0.4315], ["Si", 0.5, 0.8333, 0.4315], ["Si", 0.5, 0.3333, 0.4315], ["Si", 0.6667, 0.6667, 0.4315], ["Si", 0.8333, 0.0, 0.4315], ["Si", 0.6667, 0.1667, 0.4315], ["Si", 0.8333, 0.5, 0.4315], ["Si", 0.0, 0.8333, 0.4315], ["Si", 0.0, 0.3333, 0.4315], ["C", 1.0, 0.5, 0.4179], ["C", 0.1667, 0.8333, 0.4179], ["C", 0.0, 0.0, 0.4179], ["C", 0.1667, 0.3333, 0.4179], ["C", 0.3333, 0.6667, 0.4179], ["C", 0.3333, 0.1667, 0.4179], ["C", 0.5, 0.5, 0.4179], ["C", 0.6667, 0.8333, 0.4179], ["C", 0.5, 1.0, 0.4179], ["C", 0.6667, 0.3333, 0.4179], ["C", 0.8333, 0.6667, 0.4179], ["C", 0.8333, 0.1667, 0.4179], ["Si", 1.0, 0.5, 0.3767], ["Si", 0.1667, 0.8333, 0.3767], ["Si", 0.0, 0.0, 0.3767], ["Si", 0.1667, 0.3333, 0.3767], ["Si", 0.3333, 0.6667, 0.3767], ["Si", 0.3333, 0.1667, 0.3767], ["Si", 0.5, 0.5, 0.3767], ["Si", 0.6667, 0.8333, 0.3767], ["Si", 0.5, 1.0, 0.3767], ["Si", 0.6667, 0.3333, 0.3767], ["Si", 0.8333, 0.6667, 0.3767], ["Si", 0.8333, 0.1667, 0.3767], ["C", 0.1667, 0.6667, 0.363], ["C", 0.3333, 0.0, 0.363], ["C", 0.1667, 0.1667, 0.363], ["C", 0.3333, 0.5, 0.363], ["C", 0.5, 0.8333, 0.363], ["C", 0.5, 0.3333, 0.363], ["C", 0.6667, 0.6667, 0.363], ["C", 0.8333, 0.0, 0.363], ["C", 0.6667, 0.1667, 0.363], ["C", 0.8333, 0.5, 0.363], ["C", 0.0, 0.8333, 0.363], ["C", 0.0, 0.3333, 0.363], ["H", 0.1667, 0.6667, 0.3398], ["H", 0.3333, 0.0, 0.3398], ["H", 0.1667, 0.1667, 0.3398], ["H", 0.3333, 0.5, 0.3398], ["H", 0.5, 0.8333, 0.3398], ["H", 0.5, 0.3333, 0.3398], ["H", 0.6667, 0.6667, 0.3398], ["H", 0.8333, 0.0, 0.3398], ["H", 0.6667, 0.1667, 0.3398], ["H", 0.8333, 0.5, 0.3398], ["H", 0.0, 0.8333, 0.3398], ["H", 0.0, 0.3333, 0.3398], ["Si", 0.9996, 0.5016, 0.0003], ["Si", 0.1676, 0.8356, 0.9994], ["Si", 0.0086, 0.0029, 0.9972], ["Si", 0.1706, 0.3368, 0.9987], ["Si", 0.3351, 0.6711, 0.001], ["Si", 0.3374, 0.171, 0.9999], ["Si", 0.502, 0.5038, 0.0003], ["Si", 0.6668, 0.8354, 0.9995], ["Si", 0.5049, 0.0043, 0.0013], ["Si", 0.6695, 0.3374, 0.9993], ["Si", 0.8403, 0.6745, 0.0005], ["Si", 0.8349, 0.1687, 0.0], ["C", 0.1668, 0.6689, 0.0137], ["C", 0.336, 0.0023, 0.0136], ["C", 0.1702, 0.1703, 0.0132], ["C", 0.3354, 0.5031, 0.0138], ["C", 0.503, 0.8371, 0.0145], ["C", 0.5035, 0.3372, 0.0136], ["C", 0.6693, 0.6705, 0.0134], ["C", 0.8368, 0.0015, 0.0124], ["C", 0.6704, 0.1716, 0.0138], ["C", 0.8339, 0.5032, 0.0138], ["C", 0.0048, 0.8383, 0.0141], ["C", 0.0021, 0.3345, 0.0134], ["Si", 0.1663, 0.6671, 0.0546], ["Si", 0.3333, 0.0001, 0.0546], ["Si", 0.1669, 0.167, 0.0541], ["Si", 0.3334, 0.5, 0.0546], ["Si", 0.5008, 0.834, 0.055], ["Si", 0.5006, 0.334, 0.0545], ["Si", 0.6671, 0.6675, 0.0545], ["Si", 0.8344, 0.0002, 0.0539], ["Si", 0.6675, 0.1678, 0.0548], ["Si", 0.8332, 0.5004, 0.0546], ["Si", 0.001, 0.8346, 0.0546], ["Si", 0.0005, 0.3332, 0.0544], ["C", 0.1667, 0.5, 0.0683], ["C", 0.3333, 0.8333, 0.0683], ["C", 0.1667, 1.0, 0.0683], ["C", 0.3333, 0.3333, 0.0683], ["C", 0.5, 0.6667, 0.0683], ["C", 0.5, 0.1667, 0.0683], ["C", 0.6667, 0.5, 0.0683], ["C", 0.8333, 0.8333, 0.0683], ["C", 0.6667, 1.0, 0.0683], ["C", 0.8333, 0.3333, 0.0683], ["C", 0.0, 0.6667, 0.0683], ["C", 0.0, 0.1667, 0.0683], ["Si", 0.1667, 0.5, 0.1095], ["Si", 0.3333, 0.8333, 0.1095], ["Si", 0.1667, 1.0, 0.1095], ["Si", 0.3333, 0.3333, 0.1095], ["Si", 0.5, 0.6667, 0.1095], ["Si", 0.5, 0.1667, 0.1095], ["Si", 0.6667, 0.5, 0.1095], ["Si", 0.8333, 0.8333, 0.1095], ["Si", 0.6667, 1.0, 0.1095], ["Si", 0.8333, 0.3333, 0.1095], ["Si", 0.0, 0.6667, 0.1095], ["Si", 0.0, 0.1667, 0.1095], ["C", 0.1667, 0.6667, 0.1232], ["C", 0.3333, 0.0, 0.1232], ["C", 0.1667, 0.1667, 0.1232], ["C", 0.3333, 0.5, 0.1232], ["C", 0.5, 0.8333, 0.1232], ["C", 0.5, 0.3333, 0.1232], ["C", 0.6667, 0.6667, 0.1232], ["C", 0.8333, 0.0, 0.1232], ["C", 0.6667, 0.1667, 0.1232], ["C", 0.8333, 0.5, 0.1232], ["C", 0.0, 0.8333, 0.1232], ["C", 0.0, 0.3333, 0.1232], ["Si", 0.1667, 0.6667, 0.1642], ["Si", 0.3333, 0.0, 0.1642], ["Si", 0.1667, 0.1667, 0.1642], ["Si", 0.3333, 0.5, 0.1642], ["Si", 0.5, 0.8333, 0.1642], ["Si", 0.5, 0.3333, 0.1642], ["Si", 0.6667, 0.6667, 0.1642], ["Si", 0.8333, 0.0, 0.1642], ["Si", 0.6667, 0.1667, 0.1642], ["Si", 0.8333, 0.5, 0.1642], ["Si", 0.0, 0.8333, 0.1642], ["Si", 0.0, 0.3333, 0.1642], ["C", 1.0, 0.5, 0.1777], ["C", 0.1667, 0.8333, 0.1777], ["C", 0.0, 0.0, 0.1777], ["C", 0.1667, 0.3333, 0.1777], ["C", 0.3333, 0.6667, 0.1777], ["C", 0.3333, 0.1667, 0.1777], ["C", 0.5, 0.5, 0.1777], ["C", 0.6667, 0.8333, 0.1777], ["C", 0.5, 1.0, 0.1777], ["C", 0.6667, 0.3333, 0.1777], ["C", 0.8333, 0.6667, 0.1777], ["C", 0.8333, 0.1667, 0.1777], ["Si", 1.0, 0.5, 0.2189], ["Si", 0.1667, 0.8333, 0.2189], ["Si", 0.0, 0.0, 0.2189], ["Si", 0.1667, 0.3333, 0.2189], ["Si", 0.3333, 0.6667, 0.2189], ["Si", 0.3333, 0.1667, 0.2189], ["Si", 0.5, 0.5, 0.2189], ["Si", 0.6667, 0.8333, 0.2189], ["Si", 0.5, 1.0, 0.2189], ["Si", 0.6667, 0.3333, 0.2189], ["Si", 0.8333, 0.6667, 0.2189], ["Si", 0.8333, 0.1667, 0.2189], ["C", 0.1667, 0.6667, 0.2326], ["C", 0.3333, 0.0, 0.2326], ["C", 0.1667, 0.1667, 0.2326], ["C", 0.3333, 0.5, 0.2326], ["C", 0.5, 0.8333, 0.2326], ["C", 0.5, 0.3333, 0.2326], ["C", 0.6667, 0.6667, 0.2326], ["C", 0.8333, 0.0, 0.2326], ["C", 0.6667, 0.1667, 0.2326], ["C", 0.8333, 0.5, 0.2326], ["C", 0.0, 0.8333, 0.2326], ["C", 0.0, 0.3333, 0.2326], ["H", 0.1667, 0.6667, 0.2559], ["H", 0.3333, 0.0, 0.2559], ["H", 0.1667, 0.1667, 0.2559], ["H", 0.3333, 0.5, 0.2559], ["H", 0.5, 0.8333, 0.2559], ["H", 0.5, 0.3333, 0.2559], ["H", 0.6667, 0.6667, 0.2559], ["H", 0.8333, 0.0, 0.2559], ["H", 0.6667, 0.1667, 0.2559], ["H", 0.8333, 0.5, 0.2559], ["H", 0.0, 0.8333, 0.2559], ["H", 0.0, 0.3333, 0.2559], ["Zn", 0.9281, 0.5147, 0.9273], ["N", 0.826, 0.6746, 0.6348], ["N", 0.3283, 0.1555, 0.6365], ["Zn", 0.0426, 0.34, 0.7764], ["Tm", 0.7657, 0.1254, 0.8044], ["Tm", 0.9809, 0.657, 0.6603], ["Zn", 0.6737, 0.5219, 0.9479], ["O", 0.6431, 0.2434, 0.7093], ["O", 0.4301, 0.0075, 0.9122], ["N", 0.9604, 0.4184, 0.8051], ["Zn", 0.2263, 0.8875, 0.8484], ["N", 0.1789, 0.3432, 0.9613], ["O", 0.4034, 0.6396, 0.9107], ["O", 0.8457, 0.5146, 0.8508], ["Zn", 0.2767, 0.3121, 0.7473], ["O", 0.1679, 0.8405, 0.9638], ["O", 0.4655, 0.4137, 0.8535], ["Zn", 0.1242, 0.4592, 0.7244], ["O", 0.9912, 0.8383, 0.7661], ["N", 0.2408, 0.2061, 0.9003], ["Tm", 0.2641, 0.7585, 0.7161], ["Zn", 0.7693, 0.7505, 0.7029], ["O", 0.0196, 0.0087, 0.6303], ["Tm", 0.6725, 0.4877, 0.8759], ["O", 0.6186, 0.2673, 0.8893], ["O", 0.9234, 0.4292, 0.6834], ["Tm", 0.4875, 0.8376, 0.9346], ["Tm", 0.9169, 0.363, 0.8659], ["O", 0.5129, 0.0111, 0.9656], ["N", 0.0187, 0.0016, 0.9603], ["Tm", 0.5592, 0.06, 0.8602], ["O", 0.806, 0.5922, 0.6962], ["Zn", 0.3142, 0.5631, 0.7726], ["Tm", 0.075, 0.0318, 0.7967], ["O", 0.4972, 0.9818, 0.6325], ["Tm", 0.8319, 0.4474, 0.7257], ["O", 0.9365, 0.3155, 0.7382], ["O", 0.5049, 0.5084, 0.9646], ["Zn", 0.7721, 0.4115, 0.8087], ["O", 0.0602, 0.2282, 0.6828], ["O", 0.9317, 0.9379, 0.7], ["Zn", 0.1457, 0.498, 0.8251], ["Zn", 0.6001, 0.8075, 0.7686], ["O", 0.31, 0.6471, 0.6309], ["O", 0.8905, 0.3246, 0.9128], ["O", 0.1046, 0.6681, 0.9137], ["Zn", 0.7955, 0.6838, 0.7632], ["Tm", 0.5769, 0.0229, 0.7236], ["O", 0.9894, 0.4895, 0.9655], ["N", 0.3528, 0.2506, 0.7887], ["O", 0.4381, 0.8997, 0.6871], ["N", 0.3523, 0.0119, 0.7341], ["O", 0.8485, 0.6822, 0.9654], ["Tm", 0.6631, 0.1851, 0.9296], ["Tm", 0.0983, 0.9312, 0.7256], ["O", 0.626, 0.9277, 0.8291], ["Tm", 0.9375, 0.1271, 0.7218], ["O", 0.0837, 0.8515, 0.8794], ["O", 0.3444, 0.1719, 0.9645], ["O", 0.0028, 0.5111, 0.6297], ["Tm", 0.2793, 0.2876, 0.662], ["Tm", 0.4534, 0.5833, 0.7162], ["Zn", 0.5564, 0.5968, 0.8312], ["O", 0.8996, 0.9229, 0.9023], ["Zn", 0.449, 0.2153, 0.713], ["Tm", 0.8745, 0.0105, 0.6583], ["O", 0.6823, 0.8586, 0.6314], ["Tm", 0.3147, 0.9682, 0.6564], ["N", 0.1556, 0.4499, 0.864], ["Tm", 0.7397, 0.2396, 0.6649], ["Tm", 0.0026, 0.8039, 0.9262], ["O", 0.167, 0.334, 0.6293], ["Tm", 0.7886, 0.935, 0.8633], ["Zn", 0.3403, 0.5128, 0.9441], ["O", 0.5893, 0.6827, 0.6809], ["O", 0.6239, 0.2148, 0.8212], ["Zn", 0.0961, 0.0432, 0.8777], ["O", 0.3452, 0.6813, 0.9661], ["O", 0.4664, 0.483, 0.6326], ["O", 0.6827, 0.0145, 0.7627], ["O", 0.422, 0.7453, 0.7431], ["N", 0.5017, 0.6312, 0.795], ["O", 0.8053, 0.1496, 0.8547], ["O", 0.9633, 0.1422, 0.7905], ["Tm", 0.0466, 0.6569, 0.7862], ["O", 0.2497, 0.6695, 0.7996], ["O", 0.0832, 0.8209, 0.8178], ["Zn", 0.4378, 0.7711, 0.8192], ["O", 0.3706, 0.0895, 0.8523], ["Zn", 0.1826, 0.1784, 0.9413], ["O", 0.1141, 0.1176, 0.7453], ["O", 0.8449, 0.1731, 0.6327], ["N", 0.3933, 0.3543, 0.7081], ["O", 0.7478, 0.0571, 0.693], ["Zn", 0.3934, 0.1658, 0.8925], ["Zn", 0.3745, 0.1206, 0.7663], ["N", 0.6655, 0.3441, 0.6365], ["O", 0.6695, 0.7169, 0.7401], ["Zn", 0.9328, 0.7471, 0.8491], ["O", 0.7944, 0.5807, 0.9141], ["O", 0.6727, 0.9946, 0.9082], ["O", 0.6583, 0.8392, 0.9634], ["O", 0.8272, 0.1681, 0.9638], ["O", 0.3699, 0.8256, 0.8561], ["O", 0.9855, 0.001, 0.8409], ["Zn", 0.2693, 0.3617, 0.8745], ["Tm", 0.2495, 0.6563, 0.886], ["Zn", 0.5328, 0.453, 0.781], ["Zn", 0.0148, 0.3387, 0.9452], ["Tm", 0.8371, 0.9947, 0.9385], ["Tm", 0.1068, 0.4424, 0.6597], ["O", 0.0618, 0.6252, 0.7404], ["O", 0.1424, 0.8306, 0.6886], ["Zn", 0.3309, 0.0027, 0.9468], ["Zn", 0.4438, 0.2475, 0.8255], ["Tm", 0.4899, 0.7815, 0.6564], ["N", 0.7343, 0.4903, 0.7737], ["Tm", 0.6472, 0.5177, 0.6584], ["N", 0.2594, 0.5706, 0.6942], ["O", 0.1557, 0.8128, 0.6301], ["O", 0.6693, 0.3393, 0.9633], ["O", 0.7257, 0.7027, 0.8556]]}, "structure_after_r2scan": {"lattice_angstrom": [[9.228, 5.328, 0.0], [-9.228, 5.328, 0.0], [0.0, 0.0, 46.008]], "sites_fractional": [["Si", 0.9974, 0.5019, 0.5934], ["Si", 0.1625, 0.8285, 0.5947], ["Si", 0.0048, 0.0, 0.5959], ["Si", 0.1671, 0.3308, 0.5931], ["Si", 0.3264, 0.6609, 0.5947], ["Si", 0.3352, 0.1649, 0.5983], ["Si", 0.4919, 0.4973, 0.5964], ["Si", 0.6729, 0.8378, 0.5965], ["Si", 0.4997, 0.9952, 0.5969], ["Si", 0.6621, 0.3327, 0.5981], ["Si", 0.8272, 0.6645, 0.5968], ["Si", 0.8361, 0.1686, 0.5966], ["C", 0.165, 0.6659, 0.5805], ["C", 0.3332, 0.9976, 0.5831], ["C", 0.1694, 0.1648, 0.5816], ["C", 0.3311, 0.4989, 0.5808], ["C", 0.4996, 0.8298, 0.583], ["C", 0.4982, 0.3332, 0.583], ["C", 0.662, 0.6656, 0.5829], ["C", 0.837, 0.0028, 0.5824], ["C", 0.6658, 0.1655, 0.5838], ["C", 0.8289, 0.4981, 0.5817], ["C", 0.9969, 0.8301, 0.582], ["C", 0.9992, 0.3336, 0.5817], ["Si", 0.1666, 0.6667, 0.5403], ["Si", 0.3335, 1.0, 0.5416], ["Si", 0.1679, 0.166, 0.5409], ["Si", 0.3336, 0.5002, 0.5404], ["Si", 0.5001, 0.8325, 0.5414], ["Si", 0.4995, 0.3331, 0.5416], ["Si", 0.6656, 0.6663, 0.5415], ["Si", 0.8342, 0.0007, 0.5413], ["Si", 0.6664, 0.1666, 0.5418], ["Si", 0.8316, 0.4994, 0.5409], ["Si", 0.9989, 0.8323, 0.5411], ["Si", 0.9995, 0.3331, 0.5407], ["C", 0.1667, 0.5, 0.5274], ["C", 0.3333, 0.8333, 0.5274], ["C", 0.1667, 1.0, 0.5274], ["C", 0.3333, 0.3333, 0.5274], ["C", 0.5, 0.6667, 0.5274], ["C", 0.5, 0.1667, 0.5274], ["C", 0.6667, 0.5, 0.5274], ["C", 0.8333, 0.8333, 0.5274], ["C", 0.6667, 1.0, 0.5274], ["C", 0.8333, 0.3333, 0.5274], ["C", 0.0, 0.6667, 0.5274], ["C", 0.0, 0.1667, 0.5274], ["Si", 0.1667, 0.5, 0.4862], ["Si", 0.3333, 0.8333, 0.4862], ["Si", 0.1667, 1.0, 0.4862], ["Si", 0.3333, 0.3333, 0.4862], ["Si", 0.5, 0.6667, 0.4862], ["Si", 0.5, 0.1667, 0.4862], ["Si", 0.6667, 0.5, 0.4862], ["Si", 0.8333, 0.8333, 0.4862], ["Si", 0.6667, 1.0, 0.4862], ["Si", 0.8333, 0.3333, 0.4862], ["Si", 0.0, 0.6667, 0.4862], ["Si", 0.0, 0.1667, 0.4862], ["C", 0.1667, 0.6667, 0.4725], ["C", 0.3333, 0.0, 0.4725], ["C", 0.1667, 0.1667, 0.4725], ["C", 0.3333, 0.5, 0.4725], ["C", 0.5, 0.8333, 0.4725], ["C", 0.5, 0.3333, 0.4725], ["C", 0.6667, 0.6667, 0.4725], ["C", 0.8333, 0.0, 0.4725], ["C", 0.6667, 0.1667, 0.4725], ["C", 0.8333, 0.5, 0.4725], ["C", 0.0, 0.8333, 0.4725], ["C", 0.0, 0.3333, 0.4725], ["Si", 0.1667, 0.6667, 0.4315], ["Si", 0.3333, 0.0, 0.4315], ["Si", 0.1667, 0.1667, 0.4315], ["Si", 0.3333, 0.5, 0.4315], ["Si", 0.5, 0.8333, 0.4315], ["Si", 0.5, 0.3333, 0.4315], ["Si", 0.6667, 0.6667, 0.4315], ["Si", 0.8333, 0.0, 0.4315], ["Si", 0.6667, 0.1667, 0.4315], ["Si", 0.8333, 0.5, 0.4315], ["Si", 0.0, 0.8333, 0.4315], ["Si", 0.0, 0.3333, 0.4315], ["C", 1.0, 0.5, 0.4179], ["C", 0.1667, 0.8333, 0.4179], ["C", 0.0, 0.0, 0.4179], ["C", 0.1667, 0.3333, 0.4179], ["C", 0.3333, 0.6667, 0.4179], ["C", 0.3333, 0.1667, 0.4179], ["C", 0.5, 0.5, 0.4179], ["C", 0.6667, 0.8333, 0.4179], ["C", 0.5, 1.0, 0.4179], ["C", 0.6667, 0.3333, 0.4179], ["C", 0.8333, 0.6667, 0.4179], ["C", 0.8333, 0.1667, 0.4179], ["Si", 1.0, 0.5, 0.3767], ["Si", 0.1667, 0.8333, 0.3767], ["Si", 0.0, 0.0, 0.3767], ["Si", 0.1667, 0.3333, 0.3767], ["Si", 0.3333, 0.6667, 0.3767], ["Si", 0.3333, 0.1667, 0.3767], ["Si", 0.5, 0.5, 0.3767], ["Si", 0.6667, 0.8333, 0.3767], ["Si", 0.5, 1.0, 0.3767], ["Si", 0.6667, 0.3333, 0.3767], ["Si", 0.8333, 0.6667, 0.3767], ["Si", 0.8333, 0.1667, 0.3767], ["C", 0.1667, 0.6667, 0.363], ["C", 0.3333, 0.0, 0.363], ["C", 0.1667, 0.1667, 0.363], ["C", 0.3333, 0.5, 0.363], ["C", 0.5, 0.8333, 0.363], ["C", 0.5, 0.3333, 0.363], ["C", 0.6667, 0.6667, 0.363], ["C", 0.8333, 0.0, 0.363], ["C", 0.6667, 0.1667, 0.363], ["C", 0.8333, 0.5, 0.363], ["C", 0.0, 0.8333, 0.363], ["C", 0.0, 0.3333, 0.363], ["H", 0.1667, 0.6667, 0.3398], ["H", 0.3333, 0.0, 0.3398], ["H", 0.1667, 0.1667, 0.3398], ["H", 0.3333, 0.5, 0.3398], ["H", 0.5, 0.8333, 0.3398], ["H", 0.5, 0.3333, 0.3398], ["H", 0.6667, 0.6667, 0.3398], ["H", 0.8333, 0.0, 0.3398], ["H", 0.6667, 0.1667, 0.3398], ["H", 0.8333, 0.5, 0.3398], ["H", 0.0, 0.8333, 0.3398], ["H", 0.0, 0.3333, 0.3398], ["Si", 0.9989, 0.5008, 0.0008], ["Si", 0.165, 0.8329, 0.9992], ["Si", 0.0062, 0.0004, 0.9972], ["Si", 0.1687, 0.3353, 0.9992], ["Si", 0.3329, 0.6694, 0.001], ["Si", 0.3361, 0.1703, 0.9997], ["Si", 0.4994, 0.5023, 0.0004], ["Si", 0.6651, 0.8335, 0.9995], ["Si", 0.5029, 0.0026, 0.0011], ["Si", 0.6682, 0.3368, 0.9995], ["Si", 0.8381, 0.6713, 0.0005], ["Si", 0.832, 0.1677, 0.0003], ["C", 0.1658, 0.6679, 0.0137], ["C", 0.334, 0.0007, 0.0131], ["C", 0.1684, 0.1682, 0.013], ["C", 0.3335, 0.502, 0.0138], ["C", 0.5014, 0.8355, 0.0141], ["C", 0.5018, 0.3361, 0.0134], ["C", 0.6679, 0.6688, 0.0131], ["C", 0.8349, 0.0003, 0.0121], ["C", 0.6676, 0.17, 0.0137], ["C", 0.833, 0.5017, 0.0139], ["C", 0.0025, 0.8356, 0.0138], ["C", 0.0002, 0.3331, 0.0135], ["Si", 0.1663, 0.6671, 0.0547], ["Si", 0.3329, 0.9998, 0.0544], ["Si", 0.1666, 0.1667, 0.0541], ["Si", 0.3331, 0.4999, 0.0547], ["Si", 0.5005, 0.8337, 0.0549], ["Si", 0.5004, 0.3338, 0.0545], ["Si", 0.6669, 0.6672, 0.0545], ["Si", 0.8341, 0.9999, 0.0539], ["Si", 0.667, 0.1676, 0.0548], ["Si", 0.833, 0.5002, 0.0547], ["Si", 0.0007, 0.8342, 0.0545], ["Si", 0.0002, 0.333, 0.0545], ["C", 0.1667, 0.5, 0.0683], ["C", 0.3333, 0.8333, 0.0683], ["C", 0.1667, 1.0, 0.0683], ["C", 0.3333, 0.3333, 0.0683], ["C", 0.5, 0.6667, 0.0683], ["C", 0.5, 0.1667, 0.0683], ["C", 0.6667, 0.5, 0.0683], ["C", 0.8333, 0.8333, 0.0683], ["C", 0.6667, 1.0, 0.0683], ["C", 0.8333, 0.3333, 0.0683], ["C", 0.0, 0.6667, 0.0683], ["C", 0.0, 0.1667, 0.0683], ["Si", 0.1667, 0.5, 0.1095], ["Si", 0.3333, 0.8333, 0.1095], ["Si", 0.1667, 1.0, 0.1095], ["Si", 0.3333, 0.3333, 0.1095], ["Si", 0.5, 0.6667, 0.1095], ["Si", 0.5, 0.1667, 0.1095], ["Si", 0.6667, 0.5, 0.1095], ["Si", 0.8333, 0.8333, 0.1095], ["Si", 0.6667, 1.0, 0.1095], ["Si", 0.8333, 0.3333, 0.1095], ["Si", 0.0, 0.6667, 0.1095], ["Si", 0.0, 0.1667, 0.1095], ["C", 0.1667, 0.6667, 0.1232], ["C", 0.3333, 0.0, 0.1232], ["C", 0.1667, 0.1667, 0.1232], ["C", 0.3333, 0.5, 0.1232], ["C", 0.5, 0.8333, 0.1232], ["C", 0.5, 0.3333, 0.1232], ["C", 0.6667, 0.6667, 0.1232], ["C", 0.8333, 0.0, 0.1232], ["C", 0.6667, 0.1667, 0.1232], ["C", 0.8333, 0.5, 0.1232], ["C", 0.0, 0.8333, 0.1232], ["C", 0.0, 0.3333, 0.1232], ["Si", 0.1667, 0.6667, 0.1642], ["Si", 0.3333, 0.0, 0.1642], ["Si", 0.1667, 0.1667, 0.1642], ["Si", 0.3333, 0.5, 0.1642], ["Si", 0.5, 0.8333, 0.1642], ["Si", 0.5, 0.3333, 0.1642], ["Si", 0.6667, 0.6667, 0.1642], ["Si", 0.8333, 0.0, 0.1642], ["Si", 0.6667, 0.1667, 0.1642], ["Si", 0.8333, 0.5, 0.1642], ["Si", 0.0, 0.8333, 0.1642], ["Si", 0.0, 0.3333, 0.1642], ["C", 1.0, 0.5, 0.1777], ["C", 0.1667, 0.8333, 0.1777], ["C", 0.0, 0.0, 0.1777], ["C", 0.1667, 0.3333, 0.1777], ["C", 0.3333, 0.6667, 0.1777], ["C", 0.3333, 0.1667, 0.1777], ["C", 0.5, 0.5, 0.1777], ["C", 0.6667, 0.8333, 0.1777], ["C", 0.5, 1.0, 0.1777], ["C", 0.6667, 0.3333, 0.1777], ["C", 0.8333, 0.6667, 0.1777], ["C", 0.8333, 0.1667, 0.1777], ["Si", 1.0, 0.5, 0.2189], ["Si", 0.1667, 0.8333, 0.2189], ["Si", 0.0, 0.0, 0.2189], ["Si", 0.1667, 0.3333, 0.2189], ["Si", 0.3333, 0.6667, 0.2189], ["Si", 0.3333, 0.1667, 0.2189], ["Si", 0.5, 0.5, 0.2189], ["Si", 0.6667, 0.8333, 0.2189], ["Si", 0.5, 1.0, 0.2189], ["Si", 0.6667, 0.3333, 0.2189], ["Si", 0.8333, 0.6667, 0.2189], ["Si", 0.8333, 0.1667, 0.2189], ["C", 0.1667, 0.6667, 0.2326], ["C", 0.3333, 0.0, 0.2326], ["C", 0.1667, 0.1667, 0.2326], ["C", 0.3333, 0.5, 0.2326], ["C", 0.5, 0.8333, 0.2326], ["C", 0.5, 0.3333, 0.2326], ["C", 0.6667, 0.6667, 0.2326], ["C", 0.8333, 0.0, 0.2326], ["C", 0.6667, 0.1667, 0.2326], ["C", 0.8333, 0.5, 0.2326], ["C", 0.0, 0.8333, 0.2326], ["C", 0.0, 0.3333, 0.2326], ["H", 0.1667, 0.6667, 0.2559], ["H", 0.3333, 0.0, 0.2559], ["H", 0.1667, 0.1667, 0.2559], ["H", 0.3333, 0.5, 0.2559], ["H", 0.5, 0.8333, 0.2559], ["H", 0.5, 0.3333, 0.2559], ["H", 0.6667, 0.6667, 0.2559], ["H", 0.8333, 0.0, 0.2559], ["H", 0.6667, 0.1667, 0.2559], ["H", 0.8333, 0.5, 0.2559], ["H", 0.0, 0.8333, 0.2559], ["H", 0.0, 0.3333, 0.2559], ["Zn", 0.9074, 0.5069, 0.9306], ["N", 0.8153, 0.6521, 0.6337], ["N", 0.3428, 0.1631, 0.6362], ["Zn", 0.0419, 0.3355, 0.7731], ["Tm", 0.7592, 0.1271, 0.8053], ["Tm", 0.9806, 0.6563, 0.6606], ["Zn", 0.6642, 0.5209, 0.9481], ["O", 0.6389, 0.2442, 0.7082], ["O", 0.4293, 0.0209, 0.9115], ["N", 0.9405, 0.3976, 0.8004], ["Zn", 0.2168, 0.8889, 0.8503], ["N", 0.1747, 0.3388, 0.9614], ["O", 0.3938, 0.6325, 0.9102], ["O", 0.8385, 0.517, 0.8479], ["Zn", 0.2599, 0.2966, 0.7514], ["O", 0.1628, 0.8347, 0.9632], ["O", 0.4542, 0.4133, 0.8521], ["Zn", 0.1165, 0.3783, 0.7131], ["O", 0.97, 0.8299, 0.7691], ["N", 0.2224, 0.2047, 0.9001], ["Tm", 0.2495, 0.7277, 0.7161], ["Zn", 0.774, 0.7519, 0.7025], ["O", 0.0183, 0.005, 0.6309], ["Tm", 0.6614, 0.4829, 0.8747], ["O", 0.6449, 0.2731, 0.8865], ["O", 0.9329, 0.4365, 0.6828], ["Tm", 0.4862, 0.8309, 0.935], ["Tm", 0.8888, 0.3527, 0.8691], ["O", 0.5093, 0.007, 0.9648], ["N", 0.013, 0.994, 0.9599], ["Tm", 0.5494, 0.059, 0.8625], ["O", 0.806, 0.5898, 0.6966], ["Zn", 0.3043, 0.5475, 0.7754], ["Tm", 0.0636, 0.0211, 0.7977], ["O", 0.4958, 0.9776, 0.6328], ["Tm", 0.8433, 0.4482, 0.7267], ["O", 0.9371, 0.2934, 0.7352], ["O", 0.4978, 0.5061, 0.9645], ["Zn", 0.7591, 0.4053, 0.8081], ["O", 0.0714, 0.2409, 0.68], ["O", 0.9375, 0.9402, 0.7011], ["Zn", 0.1113, 0.4692, 0.8241], ["Zn", 0.5821, 0.8043, 0.7712], ["O", 0.3085, 0.6457, 0.6305], ["O", 0.8854, 0.3195, 0.9149], ["O", 0.0762, 0.6524, 0.9118], ["Zn", 0.7663, 0.6799, 0.7648], ["Tm", 0.5641, 0.0188, 0.7226], ["O", 0.9922, 0.4911, 0.9658], ["N", 0.3416, 0.2367, 0.7891], ["O", 0.4291, 0.8825, 0.6877], ["N", 0.3455, 0.006, 0.7336], ["O", 0.8446, 0.6745, 0.965], ["Tm", 0.6581, 0.1852, 0.9304], ["Tm", 0.0882, 0.9053, 0.7277], ["O", 0.6036, 0.9161, 0.8276], ["Tm", 0.883, 0.0613, 0.7363], ["O", 0.0739, 0.8558, 0.8799], ["O", 0.3424, 0.1712, 0.964], ["O", 0.997, 0.5125, 0.6287], ["Tm", 0.2874, 0.2974, 0.6624], ["Tm", 0.4585, 0.5841, 0.7193], ["Zn", 0.5478, 0.594, 0.8284], ["O", 0.8841, 0.9144, 0.902], ["Zn", 0.4399, 0.2103, 0.7161], ["Tm", 0.8929, 0.0316, 0.6616], ["O", 0.6889, 0.8578, 0.6321], ["Tm", 0.3163, 0.964, 0.6576], ["N", 0.1334, 0.4392, 0.8634], ["Tm", 0.7492, 0.241, 0.6666], ["Tm", 0.9924, 0.7988, 0.9269], ["O", 0.1728, 0.3312, 0.6283], ["Tm", 0.7667, 0.9247, 0.8645], ["Zn", 0.3328, 0.5077, 0.9442], ["O", 0.5893, 0.6744, 0.6824], ["O", 0.6109, 0.2091, 0.82], ["Zn", 0.0721, 0.0416, 0.8782], ["O", 0.3402, 0.6776, 0.9658], ["O", 0.4696, 0.4888, 0.6324], ["O", 0.6712, 0.0121, 0.7619], ["O", 0.4059, 0.7292, 0.7451], ["N", 0.5067, 0.6084, 0.7892], ["O", 0.7921, 0.1422, 0.8534], ["O", 0.9376, 0.117, 0.7847], ["Tm", 0.0273, 0.6526, 0.7872], ["O", 0.2351, 0.6562, 0.8008], ["O", 0.0806, 0.8238, 0.8186], ["Zn", 0.4081, 0.781, 0.8205], ["O", 0.3654, 0.0903, 0.8536], ["Zn", 0.1765, 0.1738, 0.9424], ["O", 0.1067, 0.0983, 0.7464], ["O", 0.8485, 0.1781, 0.6328], ["N", 0.3892, 0.3522, 0.7103], ["O", 0.7441, 0.0545, 0.6939], ["Zn", 0.3554, 0.1395, 0.8942], ["Zn", 0.3652, 0.1033, 0.7677], ["N", 0.6615, 0.3425, 0.6358], ["O", 0.6967, 0.7744, 0.7395], ["Zn", 0.9233, 0.7479, 0.8496], ["O", 0.7779, 0.5732, 0.9133], ["O", 0.6642, 0.9896, 0.9065], ["O", 0.6566, 0.8374, 0.963], ["O", 0.8214, 0.1671, 0.964], ["O", 0.3557, 0.8237, 0.8587], ["O", 0.9648, 0.9967, 0.8407], ["Zn", 0.2545, 0.3603, 0.8744], ["Tm", 0.231, 0.644, 0.8868], ["Zn", 0.5292, 0.427, 0.7796], ["Zn", 0.0125, 0.3388, 0.9463], ["Tm", 0.8354, 0.9983, 0.9388], ["Tm", 0.1175, 0.453, 0.6555], ["O", 0.0494, 0.6475, 0.7411], ["O", 0.1432, 0.8233, 0.6886], ["Zn", 0.3284, 0.999, 0.9481], ["Zn", 0.433, 0.2465, 0.8267], ["Tm", 0.4931, 0.7749, 0.6565], ["N", 0.7372, 0.4896, 0.7712], ["Tm", 0.6389, 0.5122, 0.6602], ["N", 0.2674, 0.555, 0.6933], ["O", 0.1557, 0.815, 0.6303], ["O", 0.6688, 0.3403, 0.9632], ["O", 0.7132, 0.6988, 0.8538]]}, "definitions": "The barrier for holes is the channel's valence edge less the insulator's, and that for electrons is the insulator's conduction edge less the channel's. By our own rule, the glass's valence edge passes over one filled level for every 20 anions, which in oxides usually puts it 0.2 to 0.7 eV under the highest, and with nitrogen can put it further. Its conduction edge passes over up to as many empty levels that are spread over fewer than ten atoms.", "run_times": ["r²SCAN and HSE06 on the channel's crystal in our DFT code (8 atoms): 8 s on 16 vCPUs (Intel Xeon).", "melt, quench and vibrations of the glass with PET-MAD, 6 runs (115 atoms): 1,995 to 2,146 s each on 4 vCPUs (AMD EPYC).", "r²SCAN relaxation of the glass in our DFT code, 6 runs (115 atoms): 164 to 689 s each on 16 vCPUs (AMD EPYC, Intel Xeon).", "levels of the glass in our DFT code, once with HSE06 and twice with dielectric-dependent PBE0, 6 runs (115 atoms): 320 to 669 s each on 16 vCPUs (AMD EPYC, Intel Xeon).", "melt and quench of the insulator on the channel with PET-MAD, 10 runs (290 atoms): 926 to 1,637 s each on 16 vCPUs (AMD EPYC).", "r²SCAN relaxation of the stack in our DFT code, 10 runs (386 atoms): 389 to 880 s each on 16 vCPUs (AMD EPYC, Intel Xeon)."]}